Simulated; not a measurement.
{"formula": "V3Zn3Al", "space_group": "P6_3/m", "property": "altermagnetism and spin splitting", "method": {"name": "r²SCAN", "program": "dft", "known_error": "Its classing of a given order agreed with a second analysis for all 137 antiferromagnets in our tests, so it is as sure as the calculated order and structure."}, "notes": ["The remaining notes are on the crystal's structure and ground state.", "r²SCAN can give a metal moments that are too large, or that the real one lacks, and can choose the wrong order.", "r²SCAN's large moments on V made several metals' volumes over 5% too large in our tests."], "caution": "The crystal's structure or ground state is in some doubt; see the notes after the results.", "structure": {"cell": {"a": 7.208, "c": 4.372}, "sites": [["V", "6h", 0.4735, 0.0996, 0.25], ["Zn", "6h", 0.047, 0.8096, 0.25], ["Al", "2c", "1/3", "2/3", 0.25]], "relaxed_in": "r²SCAN", "starting_structure": "a calculated one from the Alexandria database"}, "values": {"is_altermagnet": false, "largest_spin_moment_within_a_sphere_μB": 1.57}, "ground_state": {"method": "r²SCAN", "program": "dft", "energy_above_hull_meV_per_atom": 83, "magnetic_order": "antiferromagnetic"}, "notes_on_the_results": {"notes": ["In the calculated order, spins are opposed in 2/3 of the V–V pairs at 2.70 Å and in all at 2.74 Å. The real crystal's pattern can be another.", "It isn't an altermagnet, since an inversion takes one spin's atoms to the other's, which makes the two spins' bands the same at every k-point. None of the orders that were searched is one.", "The remaining notes are on the crystal's structure and ground state.", "In its magnetic order, a distortion strains the crystal by up to 1.0% and shifts atoms by up to 0.09 Å, which is averaged out in the structure that is given."]}}